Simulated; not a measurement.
{"material": "amorphous Al₀.₈Sc₀.₂O₁.₅ on Ge", "family": "amorphous insulators on silicon, germanium and other cubic channels", "design": {"channel": "Ge", "host": "Al", "guest": "Sc", "share": 0.2, "nitrogen": 0}, "what": "one periodic stack of amorphous Al₀.₈Sc₀.₂O₁.₅ and Ge(001), with two interfaces", "formula": "Al48Sc12Ge88O106", "method": "A stack is periodic, with two abrupt interfaces on Ge(001), and has no native oxide, interlayer, hydrogen or fixed charge. The insulator has just enough extra anions to take the electrons of the faces' cut bonds. The insulator was melted and quenched between the faces by the learned potential PET-MAD, with every mass set to 25 u, under restraints that keep the channel whole, its back bonds free of anions, the anions apart and the film unpolarised. Then r²SCAN relaxed it for up to about eight steps at one k-point, with the channel's inner planes held, and lined up the two sides by the potentials at their atoms. The insulator's edges are medians over 6 cells of the glass alone, which PET-MAD quenched and r²SCAN relaxed. They are from PBE0 with 1/ε∞ of exact exchange, in one snapshot of PET-MAD's zero-point and 300 K vibrations. The channel's edges are HSE06's at r²SCAN's lattice, with the valence edge raised as spin–orbit coupling raises r²SCAN's. The code is our DFT code, but for the channel's lattice and spin–orbit shift and the glass's ε∞, which are VASP's.", "check_against_measurements": {"summary": "This method failed its check, against internal photoemission from one group on 12 channels and photoemission from seven groups on silicon. Between channels, a change in the insulator's conduction edge over the channel's valence edge was 0.68 eV off (root mean square), where 0.5 was allowed and predicting no change gives 0.70. A change of insulator was 0.69 eV off for electrons, against 0.64, and 0.87 for holes, against 0.92. Without silica, both were about twice as far off as predicting no change. Against internal photoemission, the conduction edges of insulators other than silica lay 0.5 eV too low on silicon, on average, and 0.5 eV too high on germanium. Barriers for holes were 0.7 eV too high on average, and Al₂O₃'s and HfO₂'s on silicon 0.9 to 2.3 eV too high. Nine of the alloy channels weren't compared, SiGe among them. The channel's gap, which the barrier for electrons subtracts, is unchecked, as are the density, the permittivity and the bonds.", "properties": {}}, "caveats": ["The potential feels no long-range field, and it sets where the ions near the interface end up, and so the interface's dipole. Melting eight pairs again in r²SCAN moved their mean barriers by up to 0.7 eV, and the standard errors leave that out.", "A stack has a gap if r²SCAN gives it over 0.3 eV at its one k-point. The others are averaged in, and the mean is unsound if they are the majority.", "By our own rule, a cell is partly crystallised if its cations' strongest Bragg peak is over half a perfect crystal's. Glassy ones have 0.15 to 0.4 of it, and some lie between.", "The hybrid's gaps of these glasses can miss those of real films by about 2 eV either way. Silica's is 9.9 eV against a measured 8.9 (Afanas'ev and Stesmans, 2000)."], "against_photoemission": "This very pair wasn't compared. In the check's Al₂O₃ on Ge, the insulator's conduction edge over the channel's valence edge is 0.58 eV above one group's measured value, and the barrier for holes is 0.48 eV above what follows from that group's gap of the insulator. This design may miss by another amount.", "this_stack": {"electron_barrier_ev": 2.724, "hole_barrier_ev": 3.64, "r2scan_gap_at_one_k_point_ev": 0.696}, "mean_of_all_stacks": {"electron_barrier_ev": 2.719, "hole_barrier_ev": 3.645, "percent_with_a_gap": 90.0}, "partly_crystallised": false, "strongest_bragg_peak_of_the_cations": 0.18, "mean_atom_of_the_channel_faces": {"bonds_to_insulator_anions": 2.062, "bonds_to_insulator_cations": 0.0, "bonds_along_the_face": 0.0, "share_with_under_four_bonds": 0.062}, "largest_force_left_ev_angstrom": 0.2, "quench_ps": 14.1, "structure_from_learned_potential": {"lattice_angstrom": [[11.361, 0.0, 0.0], [0.0, 11.361, 0.0], [0.0, 0.0, 32.161]], "sites_fractional": [["Ge", 0.0316, 0.0491, 0.4323], ["Ge", 0.2393, 0.2563, 0.4416], ["Ge", 0.0123, 0.4835, 0.4477], ["Ge", 0.2602, 0.765, 0.4459], ["Ge", 0.4605, 0.9789, 0.4508], ["Ge", 0.791, 0.3195, 0.4503], ["Ge", 0.542, 0.5273, 0.4449], ["Ge", 0.7396, 0.7451, 0.4489], ["Ge", 0.1361, 0.3865, 0.3946], ["Ge", 0.3802, 0.1319, 0.4021], ["Ge", 0.126, 0.8782, 0.3997], ["Ge", 0.3896, 0.6364, 0.402], ["Ge", 0.6453, 0.3924, 0.3972], ["Ge", 0.866, 0.1499, 0.3981], ["Ge", 0.6214, 0.8781, 0.4038], ["Ge", 0.8801, 0.626, 0.405], ["Ge", 0.0069, 0.2562, 0.3527], ["Ge", 0.2555, 0.0053, 0.3552], ["Ge", 0.9996, 0.7497, 0.3567], ["Ge", 0.2632, 0.5126, 0.3548], ["Ge", 0.5093, 0.255, 0.357], ["Ge", 0.7508, 0.0028, 0.3568], ["Ge", 0.5061, 0.7562, 0.3546], ["Ge", 0.7634, 0.5116, 0.3527], ["Ge", 0.125, 0.125, 0.3091], ["Ge", 0.375, 0.375, 0.3091], ["Ge", 0.125, 0.625, 0.3091], ["Ge", 0.375, 0.875, 0.3091], ["Ge", 0.625, 0.125, 0.3091], ["Ge", 0.875, 0.375, 0.3091], ["Ge", 0.625, 0.625, 0.3091], ["Ge", 0.875, 0.875, 0.3091], ["Ge", 0.0, 0.0, 0.2649], ["Ge", 0.25, 0.25, 0.2649], ["Ge", 0.0, 0.5, 0.2649], ["Ge", 0.25, 0.75, 0.2649], ["Ge", 0.5, 0.0, 0.2649], ["Ge", 0.75, 0.25, 0.2649], ["Ge", 0.5, 0.5, 0.2649], ["Ge", 0.75, 0.75, 0.2649], ["Ge", 0.125, 0.375, 0.2208], ["Ge", 0.375, 0.125, 0.2208], ["Ge", 0.125, 0.875, 0.2208], ["Ge", 0.375, 0.625, 0.2208], ["Ge", 0.625, 0.375, 0.2208], ["Ge", 0.875, 0.125, 0.2208], ["Ge", 0.625, 0.875, 0.2208], ["Ge", 0.875, 0.625, 0.2208], ["Ge", 0.0, 0.25, 0.1766], ["Ge", 0.25, 0.0, 0.1766], ["Ge", 0.0, 0.75, 0.1766], ["Ge", 0.25, 0.5, 0.1766], ["Ge", 0.5, 0.25, 0.1766], ["Ge", 0.75, 0.0, 0.1766], ["Ge", 0.5, 0.75, 0.1766], ["Ge", 0.75, 0.5, 0.1766], ["Ge", 0.125, 0.125, 0.1325], ["Ge", 0.375, 0.375, 0.1325], ["Ge", 0.125, 0.625, 0.1325], ["Ge", 0.375, 0.875, 0.1325], ["Ge", 0.625, 0.125, 0.1325], ["Ge", 0.875, 0.375, 0.1325], ["Ge", 0.625, 0.625, 0.1325], ["Ge", 0.875, 0.875, 0.1325], ["Ge", 0.9995, 0.9962, 0.0882], ["Ge", 0.2513, 0.2524, 0.0879], ["Ge", 0.9908, 0.5039, 0.0887], ["Ge", 0.2552, 0.7441, 0.0876], ["Ge", 0.4961, 0.0007, 0.0879], ["Ge", 0.7485, 0.256, 0.0858], ["Ge", 0.4985, 0.4949, 0.0843], ["Ge", 0.7597, 0.7436, 0.0901], ["Ge", 0.1133, 0.3707, 0.0475], ["Ge", 0.3684, 0.1218, 0.0417], ["Ge", 0.117, 0.8572, 0.0461], ["Ge", 0.3653, 0.6119, 0.0396], ["Ge", 0.6256, 0.3756, 0.0347], ["Ge", 0.8654, 0.1176, 0.0454], ["Ge", 0.6212, 0.86, 0.0513], ["Ge", 0.8483, 0.6022, 0.0416], ["Ge", 0.0154, 0.2153, 0.0043], ["Ge", 0.2221, 0.0012, 0.0035], ["Ge", 0.9926, 0.7251, 0.0024], ["Ge", 0.1986, 0.5161, 0.9991], ["Ge", 0.5177, 0.2149, 0.9948], ["Ge", 0.723, 0.9976, 0.0064], ["Ge", 0.5171, 0.7293, 0.0046], ["Ge", 0.6928, 0.5095, 0.9741], ["O", 0.9729, 0.0157, 0.8162], ["Sc", 0.1838, 0.8952, 0.7212], ["O", 0.7899, 0.1872, 0.6143], ["O", 0.391, 0.3338, 0.5823], ["Al", 0.0399, 0.6956, 0.7286], ["Al", 0.6651, 0.5459, 0.8717], ["O", 0.433, 0.0231, 0.8121], ["O", 0.4724, 0.6885, 0.6992], ["Al", 0.1426, 0.0703, 0.9234], ["O", 0.7858, 0.4091, 0.4988], ["O", 0.7979, 0.6923, 0.5689], ["O", 0.5691, 0.2794, 0.8626], ["O", 0.111, 0.3804, 0.8131], ["O", 0.091, 0.081, 0.9838], ["Sc", 0.627, 0.6761, 0.5727], ["O", 0.5229, 0.1065, 0.5895], ["O", 0.8433, 0.8496, 0.8787], ["Sc", 0.908, 0.2375, 0.8954], ["O", 0.7819, 0.9647, 0.9563], ["O", 0.2928, 0.1024, 0.6241], ["O", 0.1038, 0.6308, 0.9773], ["O", 0.0354, 0.5027, 0.5038], ["Al", 0.2552, 0.3341, 0.5367], ["Al", 0.9135, 0.501, 0.9117], ["Al", 0.3822, 0.1758, 0.5867], ["O", 0.2222, 0.4246, 0.9577], ["Al", 0.8157, 0.1878, 0.7837], ["O", 0.2748, 0.6584, 0.626], ["Al", 0.5706, 0.3226, 0.8115], ["O", 0.9404, 0.9368, 0.5698], ["O", 0.9114, 0.1978, 0.5329], ["Al", 0.1391, 0.7291, 0.6347], ["O", 0.0347, 0.4095, 0.8963], ["Sc", 0.8051, 0.4159, 0.8152], ["Sc", 0.8288, 0.9289, 0.7338], ["O", 0.6207, 0.473, 0.9222], ["Al", 0.054, 0.1418, 0.5522], ["O", 0.236, 0.4965, 0.5556], ["O", 0.0441, 0.4398, 0.713], ["O", 0.3441, 0.5341, 0.808], ["O", 0.6165, 0.33, 0.6244], ["O", 0.3829, 0.8497, 0.6517], ["O", 0.0687, 0.9375, 0.9091], ["Al", 0.5669, 0.5928, 0.7284], ["Sc", 0.7856, 0.8715, 0.5485], ["Al", 0.3045, 0.9396, 0.6162], ["O", 0.7401, 0.1819, 0.4681], ["O", 0.6342, 0.6391, 0.4697], ["O", 0.0179, 0.6544, 0.6175], ["O", 0.0085, 0.8477, 0.7466], ["O", 0.841, 0.5017, 0.9597], ["O", 0.3839, 0.1418, 0.8723], ["O", 0.1701, 0.5962, 0.8651], ["Al", 0.9489, 0.2052, 0.7026], ["O", 0.0355, 0.7652, 0.8351], ["O", 0.3835, 0.7731, 0.8195], ["Al", 0.9132, 0.9235, 0.9214], ["O", 0.8123, 0.8289, 0.7884], ["O", 0.8754, 0.2481, 0.8325], ["O", 0.6322, 0.6539, 0.9768], ["Sc", 0.7988, 0.3689, 0.6286], ["Al", 0.6677, 0.8552, 0.6527], ["O", 0.1648, 0.8693, 0.6089], ["O", 0.2766, 0.3475, 0.4827], ["O", 0.1961, 0.8776, 0.7912], ["O", 0.8023, 0.449, 0.8769], ["O", 0.0444, 0.121, 0.6072], ["O", 0.9634, 0.8051, 0.957], ["Al", 0.3506, 0.9035, 0.7917], ["Al", 0.1399, 0.3198, 0.9272], ["O", 0.4921, 0.4791, 0.7539], ["O", 0.6149, 0.4713, 0.824], ["Al", 0.5437, 0.9815, 0.5501], ["O", 0.8613, 0.0667, 0.8973], ["O", 0.3744, 0.9478, 0.5664], ["O", 0.6202, 0.8544, 0.8343], ["O", 0.7598, 0.0477, 0.7776], ["Al", 0.7617, 0.1617, 0.5208], ["Al", 0.157, 0.4454, 0.8598], ["O", 0.9515, 0.6394, 0.8969], ["O", 0.5923, 0.923, 0.6935], ["O", 0.914, 0.4656, 0.7732], ["Al", 0.3524, 0.2512, 0.909], ["O", 0.9493, 0.2086, 0.7571], ["Sc", 0.0583, 0.1784, 0.8163], ["Al", 0.4281, 0.6869, 0.6441], ["Al", 0.0411, 0.8864, 0.8012], ["Sc", 0.8799, 0.0376, 0.6234], ["O", 0.6622, 0.265, 0.5454], ["O", 0.9509, 0.3375, 0.459], ["O", 0.363, 0.896, 0.7378], ["O", 0.6179, 0.0954, 0.9773], ["O", 0.9991, 0.2768, 0.9546], ["O", 0.9198, 0.6203, 0.7097], ["O", 0.2207, 0.6454, 0.4765], ["Al", 0.0869, 0.4572, 0.7662], ["O", 0.4534, 0.8362, 0.9737], ["O", 0.5303, 0.4254, 0.4853], ["O", 0.7006, 0.2931, 0.7834], ["Al", 0.6459, 0.1982, 0.5952], ["Al", 0.3013, 0.0168, 0.5229], ["Sc", 0.7815, 0.9716, 0.8377], ["O", 0.102, 0.738, 0.5409], ["O", 0.5838, 0.6742, 0.7764], ["Al", 0.644, 0.4052, 0.5213], ["Al", 0.7199, 0.0846, 0.924], ["O", 0.448, 0.9008, 0.8905], ["O", 0.1173, 0.6147, 0.7677], ["O", 0.0766, 0.1754, 0.8849], ["Al", 0.8894, 0.4652, 0.7183], ["O", 0.1024, 0.2918, 0.5434], ["O", 0.3239, 0.8995, 0.4731], ["Al", 0.3577, 0.8612, 0.9334], ["O", 0.9016, 0.4377, 0.5767], ["Al", 0.1653, 0.3717, 0.6906], ["O", 0.4228, 0.2877, 0.7954], ["Al", 0.3585, 0.4174, 0.7705], ["Al", 0.4946, 0.031, 0.8645], ["Al", 0.351, 0.1608, 0.8172], ["O", 0.596, 0.8329, 0.5493], ["O", 0.2278, 0.4121, 0.6452], ["O", 0.2601, 0.3529, 0.8838], ["O", 0.7663, 0.6427, 0.8389], ["O", 0.8577, 0.3337, 0.6875], ["Al", 0.8966, 0.721, 0.8557], ["O", 0.1391, 0.7459, 0.6903], ["Sc", 0.1045, 0.7395, 0.91], ["Al", 0.0818, 0.8769, 0.5608], ["O", 0.0962, 0.2312, 0.6821], ["Al", 0.6141, 0.3179, 0.9109], ["O", 0.1623, 0.0039, 0.6801], ["O", 0.1422, 0.0077, 0.5349], ["O", 0.6402, 0.0494, 0.8789], ["Al", 0.515, 0.4213, 0.5993], ["O", 0.2678, 0.9793, 0.9504], ["O", 0.1405, 0.1352, 0.4582], ["O", 0.2136, 0.1357, 0.7991], ["Al", 0.1495, 0.1224, 0.6472], ["O", 0.4429, 0.5375, 0.6227], ["O", 0.7388, 0.2407, 0.9272], ["O", 0.5358, 0.6392, 0.862], ["O", 0.2368, 0.3947, 0.74], ["O", 0.8059, 0.824, 0.4881], ["Al", 0.9569, 0.3647, 0.5292], ["O", 0.3041, 0.1706, 0.5395], ["O", 0.2363, 0.1961, 0.9394], ["O", 0.6023, 0.4976, 0.5625], ["Al", 0.4613, 0.8519, 0.7001], ["Al", 0.2845, 0.5082, 0.6096], ["O", 0.802, 0.5516, 0.6376], ["O", 0.4692, 0.0346, 0.5027], ["Al", 0.4963, 0.7872, 0.857], ["Sc", 0.2177, 0.6793, 0.8165], ["O", 0.583, 0.7338, 0.63], ["O", 0.6983, 0.0338, 0.5401], ["O", 0.742, 0.9318, 0.6147], ["Al", 0.4964, 0.5765, 0.809], ["O", 0.7818, 0.7991, 0.686], ["Al", 0.1515, 0.6037, 0.5234], ["O", 0.7073, 0.5531, 0.7125], ["O", 0.4846, 0.2682, 0.9414], ["Al", 0.7928, 0.6469, 0.6809], ["Al", 0.6933, 0.7469, 0.8048], ["O", 0.8929, 0.0618, 0.6887], ["Al", 0.8962, 0.5921, 0.5946], ["O", 0.2691, 0.7522, 0.916]]}, "structure_after_r2scan": {"lattice_angstrom": [[11.361, 0.0, 0.0], [0.0, 11.361, 0.0], [0.0, 0.0, 32.161]], "sites_fractional": [["Ge", 0.031, 0.0487, 0.4267], ["Ge", 0.235, 0.2545, 0.4386], ["Ge", 0.9966, 0.4771, 0.4438], ["Ge", 0.2517, 0.7591, 0.4433], ["Ge", 0.4505, 0.9771, 0.448], ["Ge", 0.7776, 0.3027, 0.4456], ["Ge", 0.5351, 0.5244, 0.4417], ["Ge", 0.7303, 0.7406, 0.4467], ["Ge", 0.1309, 0.3865, 0.3938], ["Ge", 0.3763, 0.131, 0.4005], ["Ge", 0.1203, 0.8713, 0.3978], ["Ge", 0.3837, 0.635, 0.401], ["Ge", 0.6385, 0.3913, 0.3954], ["Ge", 0.8653, 0.1484, 0.3946], ["Ge", 0.6164, 0.8762, 0.4028], ["Ge", 0.8726, 0.6249, 0.4038], ["Ge", 0.007, 0.2563, 0.3511], ["Ge", 0.2521, 0.003, 0.3544], ["Ge", 0.9949, 0.7459, 0.3547], ["Ge", 0.26, 0.5104, 0.3536], ["Ge", 0.5071, 0.2531, 0.3554], ["Ge", 0.7492, 0.0006, 0.3554], ["Ge", 0.5032, 0.7537, 0.3537], ["Ge", 0.7603, 0.509, 0.3516], ["Ge", 0.125, 0.125, 0.3091], ["Ge", 0.375, 0.375, 0.3091], ["Ge", 0.125, 0.625, 0.3091], ["Ge", 0.375, 0.875, 0.3091], ["Ge", 0.625, 0.125, 0.3091], ["Ge", 0.875, 0.375, 0.3091], ["Ge", 0.625, 0.625, 0.3091], ["Ge", 0.875, 0.875, 0.3091], ["Ge", 0.0, 0.0, 0.2649], ["Ge", 0.25, 0.25, 0.2649], ["Ge", 0.0, 0.5, 0.2649], ["Ge", 0.25, 0.75, 0.2649], ["Ge", 0.5, 0.0, 0.2649], ["Ge", 0.75, 0.25, 0.2649], ["Ge", 0.5, 0.5, 0.2649], ["Ge", 0.75, 0.75, 0.2649], ["Ge", 0.125, 0.375, 0.2208], ["Ge", 0.375, 0.125, 0.2208], ["Ge", 0.125, 0.875, 0.2208], ["Ge", 0.375, 0.625, 0.2208], ["Ge", 0.625, 0.375, 0.2208], ["Ge", 0.875, 0.125, 0.2208], ["Ge", 0.625, 0.875, 0.2208], ["Ge", 0.875, 0.625, 0.2208], ["Ge", 0.0, 0.25, 0.1766], ["Ge", 0.25, 0.0, 0.1766], ["Ge", 0.0, 0.75, 0.1766], ["Ge", 0.25, 0.5, 0.1766], ["Ge", 0.5, 0.25, 0.1766], ["Ge", 0.75, 0.0, 0.1766], ["Ge", 0.5, 0.75, 0.1766], ["Ge", 0.75, 0.5, 0.1766], ["Ge", 0.125, 0.125, 0.1325], ["Ge", 0.375, 0.375, 0.1325], ["Ge", 0.125, 0.625, 0.1325], ["Ge", 0.375, 0.875, 0.1325], ["Ge", 0.625, 0.125, 0.1325], ["Ge", 0.875, 0.375, 0.1325], ["Ge", 0.625, 0.625, 0.1325], ["Ge", 0.875, 0.875, 0.1325], ["Ge", 0.9974, 0.9985, 0.0885], ["Ge", 0.2502, 0.2528, 0.0877], ["Ge", 0.9909, 0.503, 0.0882], ["Ge", 0.2527, 0.7451, 0.0873], ["Ge", 0.4957, 0.0009, 0.0885], ["Ge", 0.7467, 0.2573, 0.0857], ["Ge", 0.4947, 0.4965, 0.0838], ["Ge", 0.7572, 0.745, 0.0901], ["Ge", 0.1123, 0.37, 0.0459], ["Ge", 0.3643, 0.118, 0.042], ["Ge", 0.1113, 0.8574, 0.0461], ["Ge", 0.3601, 0.6126, 0.0377], ["Ge", 0.6206, 0.3755, 0.0342], ["Ge", 0.8631, 0.1189, 0.0446], ["Ge", 0.6195, 0.8617, 0.0504], ["Ge", 0.8416, 0.5986, 0.0422], ["Ge", 0.0121, 0.216, 0.0029], ["Ge", 0.2166, 0.0004, 0.0043], ["Ge", 0.9807, 0.726, 0.0045], ["Ge", 0.1919, 0.5114, 0.9954], ["Ge", 0.5108, 0.2117, 0.9963], ["Ge", 0.719, 0.0, 0.0052], ["Ge", 0.5142, 0.7317, 0.004], ["Ge", 0.6902, 0.512, 0.9746], ["O", 0.9503, 0.0143, 0.8137], ["Sc", 0.1481, 0.8866, 0.7158], ["O", 0.7669, 0.1782, 0.6109], ["O", 0.3692, 0.3261, 0.5773], ["Al", 0.0047, 0.6862, 0.724], ["Al", 0.6408, 0.5438, 0.8705], ["O", 0.4094, 0.0011, 0.8054], ["O", 0.4348, 0.6853, 0.6962], ["Al", 0.1376, 0.0676, 0.9228], ["O", 0.7741, 0.3938, 0.496], ["O", 0.7698, 0.6829, 0.5671], ["O", 0.5124, 0.299, 0.8697], ["O", 0.1062, 0.3779, 0.8095], ["O", 0.0909, 0.0833, 0.9839], ["Sc", 0.599, 0.6668, 0.5696], ["O", 0.4985, 0.0985, 0.5859], ["O", 0.8282, 0.8514, 0.8778], ["Sc", 0.9004, 0.238, 0.895], ["O", 0.7736, 0.9674, 0.9545], ["O", 0.268, 0.0933, 0.6195], ["O", 0.0899, 0.6292, 0.9783], ["O", 0.0165, 0.4993, 0.4994], ["Al", 0.2327, 0.3287, 0.5334], ["Al", 0.9024, 0.4969, 0.9074], ["Al", 0.3584, 0.1681, 0.5824], ["O", 0.2039, 0.4305, 0.9509], ["Al", 0.8025, 0.1823, 0.7822], ["O", 0.2491, 0.649, 0.6242], ["Al", 0.5485, 0.3108, 0.8168], ["O", 0.9163, 0.9237, 0.5683], ["O", 0.8896, 0.1872, 0.5281], ["Al", 0.1122, 0.7199, 0.63], ["O", 0.0128, 0.3969, 0.893], ["Sc", 0.7882, 0.4072, 0.8137], ["Sc", 0.7881, 0.9212, 0.7303], ["O", 0.6094, 0.4763, 0.9228], ["Al", 0.0321, 0.1373, 0.5477], ["O", 0.2131, 0.4913, 0.5523], ["O", 0.0333, 0.4382, 0.7078], ["O", 0.3195, 0.4932, 0.8123], ["O", 0.5926, 0.3209, 0.6204], ["O", 0.3598, 0.8452, 0.6463], ["O", 0.0583, 0.9347, 0.9098], ["Al", 0.5276, 0.5953, 0.7275], ["Sc", 0.7614, 0.8614, 0.5464], ["Al", 0.2798, 0.9315, 0.6106], ["O", 0.7142, 0.1719, 0.4649], ["O", 0.6262, 0.6344, 0.467], ["O", 0.9957, 0.6419, 0.6111], ["O", 0.9696, 0.8396, 0.7414], ["O", 0.8336, 0.4957, 0.9563], ["O", 0.3815, 0.1184, 0.8674], ["O", 0.1552, 0.5955, 0.8617], ["Al", 0.9265, 0.1925, 0.699], ["O", 0.9944, 0.7567, 0.8253], ["O", 0.3356, 0.7595, 0.8159], ["Al", 0.9028, 0.9221, 0.9207], ["O", 0.7703, 0.8307, 0.7867], ["O", 0.8658, 0.2441, 0.8303], ["O", 0.6289, 0.6563, 0.9758], ["Sc", 0.7758, 0.3587, 0.6243], ["Al", 0.642, 0.8452, 0.6501], ["O", 0.1416, 0.859, 0.604], ["O", 0.2634, 0.3456, 0.4805], ["O", 0.1589, 0.8746, 0.7853], ["O", 0.7841, 0.4549, 0.8729], ["O", 0.0204, 0.1146, 0.6025], ["O", 0.9494, 0.8008, 0.9576], ["Al", 0.3158, 0.8912, 0.7865], ["Al", 0.1347, 0.3172, 0.9194], ["O", 0.4558, 0.481, 0.7538], ["O", 0.5962, 0.4619, 0.8225], ["Al", 0.52, 0.9737, 0.5468], ["O", 0.8485, 0.0654, 0.8945], ["O", 0.3499, 0.9407, 0.5612], ["O", 0.5647, 0.8497, 0.8347], ["O", 0.7411, 0.0456, 0.7753], ["Al", 0.7395, 0.1512, 0.5172], ["Al", 0.1962, 0.4515, 0.8474], ["O", 0.9389, 0.6388, 0.8947], ["O", 0.5677, 0.9099, 0.6924], ["O", 0.8981, 0.4461, 0.7692], ["Al", 0.3594, 0.2413, 0.9011], ["O", 0.931, 0.2026, 0.753], ["Sc", 0.0484, 0.1799, 0.8166], ["Al", 0.4025, 0.68, 0.6405], ["Al", 0.004, 0.8834, 0.7946], ["Sc", 0.8555, 0.0273, 0.62], ["O", 0.6419, 0.2556, 0.542], ["O", 0.9375, 0.3307, 0.4552], ["O", 0.3269, 0.887, 0.7325], ["O", 0.6131, 0.0966, 0.977], ["O", 0.9944, 0.2659, 0.9522], ["O", 0.8842, 0.6048, 0.708], ["O", 0.2137, 0.6401, 0.4746], ["Al", 0.0713, 0.4475, 0.7622], ["O", 0.4542, 0.8371, 0.9713], ["O", 0.5203, 0.42, 0.4812], ["O", 0.6786, 0.2772, 0.7895], ["Al", 0.6231, 0.1884, 0.5915], ["Al", 0.2781, 0.0114, 0.5175], ["Sc", 0.778, 0.9791, 0.8369], ["O", 0.0805, 0.7343, 0.5345], ["O", 0.5501, 0.6692, 0.7769], ["Al", 0.6309, 0.3958, 0.5177], ["Al", 0.7054, 0.083, 0.9207], ["O", 0.4121, 0.8854, 0.8878], ["O", 0.0907, 0.6077, 0.7623], ["O", 0.0667, 0.1688, 0.8819], ["Al", 0.8815, 0.4487, 0.7141], ["O", 0.0789, 0.2869, 0.5384], ["O", 0.3114, 0.8971, 0.4689], ["Al", 0.344, 0.8533, 0.9353], ["O", 0.8759, 0.4283, 0.5726], ["Al", 0.1491, 0.3593, 0.6863], ["O", 0.4124, 0.2674, 0.7928], ["Al", 0.3379, 0.3918, 0.7687], ["Al", 0.4877, 0.9927, 0.8569], ["Al", 0.3387, 0.1394, 0.8144], ["O", 0.5713, 0.8247, 0.546], ["O", 0.2127, 0.3988, 0.641], ["O", 0.2564, 0.3442, 0.879], ["O", 0.7306, 0.6545, 0.8418], ["O", 0.8395, 0.3238, 0.6838], ["Al", 0.8704, 0.7186, 0.8561], ["O", 0.1012, 0.7382, 0.6852], ["Sc", 0.0924, 0.7246, 0.9179], ["Al", 0.0578, 0.8701, 0.5561], ["O", 0.0727, 0.2227, 0.6778], ["Al", 0.5939, 0.3223, 0.9143], ["O", 0.1305, 0.9959, 0.6749], ["O", 0.1171, 0.0014, 0.5303], ["O", 0.6257, 0.044, 0.875], ["Al", 0.4933, 0.4131, 0.5945], ["O", 0.2579, 0.9737, 0.9514], ["O", 0.1421, 0.127, 0.4539], ["O", 0.1983, 0.1289, 0.7971], ["Al", 0.125, 0.1152, 0.6422], ["O", 0.4206, 0.5335, 0.6159], ["O", 0.7212, 0.2397, 0.9213], ["O", 0.4991, 0.6231, 0.8596], ["O", 0.2203, 0.3765, 0.7358], ["O", 0.7932, 0.8186, 0.4869], ["Al", 0.9309, 0.3578, 0.5237], ["O", 0.2785, 0.1635, 0.5357], ["O", 0.2347, 0.1927, 0.9325], ["O", 0.5856, 0.4875, 0.5587], ["Al", 0.4304, 0.8474, 0.696], ["Al", 0.2618, 0.501, 0.6058], ["O", 0.7792, 0.5394, 0.6351], ["O", 0.4514, 0.0335, 0.4996], ["Al", 0.444, 0.7655, 0.8554], ["Sc", 0.1622, 0.689, 0.8128], ["O", 0.5572, 0.7257, 0.6273], ["O", 0.6758, 0.0252, 0.538], ["O", 0.7148, 0.9254, 0.6128], ["Al", 0.4694, 0.5565, 0.8074], ["O", 0.7569, 0.7872, 0.6821], ["Al", 0.1322, 0.5986, 0.5193], ["O", 0.6576, 0.5526, 0.7067], ["O", 0.4722, 0.2632, 0.9444], ["Al", 0.7572, 0.6332, 0.6785], ["Al", 0.6528, 0.7515, 0.8063], ["O", 0.8645, 0.0525, 0.6854], ["Al", 0.8696, 0.5812, 0.5913], ["O", 0.2569, 0.7363, 0.9233]]}, "definitions": "The barrier for holes is the channel's valence edge less the insulator's, and that for electrons is the insulator's conduction edge less the channel's. By our own rule, the glass's valence edge passes over one filled level for every 20 anions, which in oxides usually puts it 0.2 to 0.7 eV under the highest, and with nitrogen can put it further. Its conduction edge passes over up to as many empty levels that are spread over fewer than ten atoms.", "run_times": ["r²SCAN and HSE06 on the channel's crystal in our DFT code (8 atoms): 44 s on 16 vCPUs (Intel Xeon).", "melt, quench and vibrations of the glass with PET-MAD, 6 runs (125 atoms): 2,991 to 3,122 s each on 4 vCPUs (AMD EPYC).", "r²SCAN relaxation of the glass in our DFT code, 6 runs (125 atoms): 108 to 453 s each on 16 vCPUs (AMD EPYC, Intel Xeon).", "levels of the glass in our DFT code, once with HSE06 and twice with dielectric-dependent PBE0, 6 runs (125 atoms): 178 to 411 s each on 16 vCPUs (AMD EPYC, Intel Xeon).", "melt and quench of the insulator on the channel with PET-MAD, 10 runs (254 atoms): 588 to 1,617 s each on 16 vCPUs (AMD EPYC, Intel Xeon).", "r²SCAN relaxation of the stack in our DFT code, 10 runs (254 atoms): 289 to 778 s each on 16 vCPUs (AMD EPYC, Intel Xeon)."]}